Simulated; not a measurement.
{"series": "A free film of a compound in the phase polar orthorhombic (Pca2₁) with (100) faces, 6 layers of cations thick, in a 1×2 cell, at its crystal's own lattice, bare, doped with 1 × (2 Al for the host's cation and 1 O vacancy) in the cell", "what_changes": "the compound", "about": "These values are gathered from the members' own records, and the series may have further members that aren't given here. A pair of members is compared in the methods that have both. The methods disagree on it if two put it in opposite orders, each by more than any stated margin, and it's otherwise too close to tell if one is within that margin. Signs are counted likewise. A percentage is null where the mean size is within the margin. Agreement between methods doesn't show that they're right.", "quantities": [{"quantity": "the segregation energy from the second to the top layer, in eV for each atom of the first-named dopant", "methods_and_checks": ["Single points, in VASP unless another code is named, on r²SCAN+rVV10 structures that the learned potential PET-MAD searched, at 0 K with static nuclei. One-shot HSE06 is HSE06's energy and levels on r²SCAN+rVV10's orbitals, without self-consistency. Each member is in the lowest form that was found to keep its phase and its dopants' depth, and their sites in those needn't be alike. r²SCAN+rVV10's segregation energies, against 4 estimated from annealed surfaces (Y in ZrO2 and Al2O3, Ca in MgO and Mg in Al2O3): 143% off on average (our mark is 50%), and 3 are too large in size; 4 of 4 have the right sign. This missed our marks. Their trends across dopants, and the solution energies, are unchecked. A search with twice the effort, from another seed, found a lower form, by over 0.05 eV a cell, in 3 of 35 of the dopants' depths that keep their phase. The largest gain was 1.05 eV a cell, or 70% of their mean solution energy."], "members": [{"member": "HfO2", "note": "Its record lists doubts. With the dopants in the middle, the bonds of a face's layer change by 0.33 Å, though the film passes our mark, so the values that count from it include that rearrangement.", "r²SCAN+rVV10": -0.821, "r²SCAN": -0.765, "PBEsol": -0.753, "LDA": -0.854, "one-shot HSE06": -0.767}, {"member": "ZrO2", "note": "The film leaves its phase with the dopants in the middle, so no value here counts from that. The undoped film may have such a lower form too, whether or not its own record has found one, so this doesn't show that the dopants cause it.", "r²SCAN+rVV10": -0.727, "r²SCAN": -0.68, "PBEsol": -0.698, "LDA": -0.778, "one-shot HSE06": -0.699}], "agreement": {"margin": 0.03, "all methods": {"on_each_member's_sign": {"agree": 2, "disagree": 0}, "on_each_pair's_order": {"agree": 1, "disagree": 0}}, "r²SCAN against r²SCAN+rVV10": {"on_each_member's_sign": {"agree": 2, "disagree": 0}, "on_each_pair's_order": {"agree": 1, "disagree": 0}, "mean_difference": 0.0515, "mean_absolute_difference_as_percent_of_the_mean_size": 6.7, "mean_absolute_difference_in_changes_between_members_as_percent_of_their_mean_size": 9.6}, "PBEsol against r²SCAN+rVV10": {"on_each_member's_sign": {"agree": 2, "disagree": 0}, "on_each_pair's_order": {"agree": 1, "disagree": 0}, "mean_difference": 0.0485, "mean_absolute_difference_as_percent_of_the_mean_size": 6.3, "mean_absolute_difference_in_changes_between_members_as_percent_of_their_mean_size": 41.5}, "LDA against r²SCAN+rVV10": {"on_each_member's_sign": {"agree": 2, "disagree": 0}, "on_each_pair's_order": {"agree": 1, "disagree": 0}, "mean_difference": -0.042, "mean_absolute_difference_as_percent_of_the_mean_size": 5.4, "mean_absolute_difference_in_changes_between_members_as_percent_of_their_mean_size": 19.1}, "one-shot HSE06 against r²SCAN+rVV10": {"on_each_member's_sign": {"agree": 2, "disagree": 0}, "on_each_pair's_order": {"agree": 1, "disagree": 0}, "mean_difference": 0.041, "mean_absolute_difference_as_percent_of_the_mean_size": 5.3, "mean_absolute_difference_in_changes_between_members_as_percent_of_their_mean_size": 27.7}}}, {"quantity": "the solution energy in the top layer, against the dopants' and the host's own compounds, in eV for each atom of the first-named dopant", "methods_and_checks": ["Single points, in VASP unless another code is named, on r²SCAN+rVV10 structures that the learned potential PET-MAD searched, at 0 K with static nuclei. One-shot HSE06 is HSE06's energy and levels on r²SCAN+rVV10's orbitals, without self-consistency. Each member is in the lowest form that was found to keep its phase and its dopants' depth, and their sites in those needn't be alike. r²SCAN+rVV10's segregation energies, against 4 estimated from annealed surfaces (Y in ZrO2 and Al2O3, Ca in MgO and Mg in Al2O3): 143% off on average (our mark is 50%), and 3 are too large in size; 4 of 4 have the right sign. This missed our marks. Their trends across dopants, and the solution energies, are unchecked. A search with twice the effort, from another seed, found a lower form, by over 0.05 eV a cell, in 3 of 35 of the dopants' depths that keep their phase. The largest gain was 1.05 eV a cell, or 70% of their mean solution energy."], "members": [{"member": "HfO2", "note": "Its record lists doubts. With the dopants in the middle, the bonds of a face's layer change by 0.33 Å, though the film passes our mark, so the values that count from it include that rearrangement.", "r²SCAN+rVV10": -0.009, "r²SCAN": -0.029, "PBEsol": -0.037, "LDA": -0.02, "one-shot HSE06": -0.059}, {"member": "ZrO2", "note": "The film leaves its phase with the dopants in the middle, so no value here counts from that. The undoped film may have such a lower form too, whether or not its own record has found one, so this doesn't show that the dopants cause it.", "r²SCAN+rVV10": 0.11, "r²SCAN": 0.082, "PBEsol": 0.049, "LDA": 0.074, "one-shot HSE06": 0.026}], "agreement": {"margin": 0.03, "all methods": {"on_each_member's_sign": {"agree": 0, "disagree": 0, "too_close_to_tell": 2}, "on_each_pair's_order": {"agree": 1, "disagree": 0}}, "r²SCAN against r²SCAN+rVV10": {"on_each_member's_sign": {"agree": 1, "disagree": 0, "too_close_to_tell": 1}, "on_each_pair's_order": {"agree": 1, "disagree": 0}, "mean_difference": -0.024, "mean_absolute_difference_as_percent_of_the_mean_size": 40.3, "mean_absolute_difference_in_changes_between_members_as_percent_of_their_mean_size": 6.7}, "PBEsol against r²SCAN+rVV10": {"on_each_member's_sign": {"agree": 1, "disagree": 0, "too_close_to_tell": 1}, "on_each_pair's_order": {"agree": 1, "disagree": 0}, "mean_difference": -0.0445, "mean_absolute_difference_as_percent_of_the_mean_size": 74.8, "mean_absolute_difference_in_changes_between_members_as_percent_of_their_mean_size": 27.7}, "LDA against r²SCAN+rVV10": {"on_each_member's_sign": {"agree": 1, "disagree": 0, "too_close_to_tell": 1}, "on_each_pair's_order": {"agree": 1, "disagree": 0}, "mean_difference": -0.0235, "mean_absolute_difference_as_percent_of_the_mean_size": 39.5, "mean_absolute_difference_in_changes_between_members_as_percent_of_their_mean_size": 21.0}, "one-shot HSE06 against r²SCAN+rVV10": {"on_each_member's_sign": {"agree": 0, "disagree": 0, "too_close_to_tell": 2}, "on_each_pair's_order": {"agree": 1, "disagree": 0}, "mean_difference": -0.067, "mean_absolute_difference_as_percent_of_the_mean_size": 112.6, "mean_absolute_difference_in_changes_between_members_as_percent_of_their_mean_size": 28.6}}}, {"quantity": "the change in the top's vacuum level over the bottom's, with the dopants in the top layer, in eV", "methods_and_checks": ["Single points, in VASP unless another code is named, on r²SCAN+rVV10 structures that the learned potential PET-MAD searched, at 0 K with static nuclei. One-shot HSE06 is HSE06's energy and levels on r²SCAN+rVV10's orbitals, without self-consistency. Each member is in the lowest form that was found to keep its phase and its dopants' depth, and their sites in those needn't be alike. It hasn't been checked against measurements. A search with twice the effort, from another seed, found a lower form, by over 0.05 eV a cell, in 3 of 35 of the dopants' depths that keep their phase. The largest gain was 1.05 eV a cell, or 70% of their mean solution energy. A doped film often has several nearly tied forms, and which is lowest can change the vacuum's step by 1 eV, or as much as its whole size."], "members": [{"member": "HfO2", "note": "Its record lists doubts. With the dopants in the middle, the bonds of a face's layer change by 0.33 Å, though the film passes our mark, so the values that count from it include that rearrangement.", "r²SCAN+rVV10": 0.45, "r²SCAN": 0.45, "PBEsol": 0.4, "LDA": 0.4}, {"member": "ZrO2", "note": "The film leaves its phase with the dopants in the middle, so no value here counts from that. The undoped film may have such a lower form too, whether or not its own record has found one, so this doesn't show that the dopants cause it.", "r²SCAN+rVV10": 0.52, "r²SCAN": 0.52, "PBEsol": 0.47, "LDA": 0.47}], "agreement": {"margin": 0.05, "all methods": {"on_each_member's_sign": {"agree": 2, "disagree": 0}, "on_each_pair's_order": {"agree": 1, "disagree": 0}}, "r²SCAN against r²SCAN+rVV10": {"on_each_member's_sign": {"agree": 2, "disagree": 0}, "on_each_pair's_order": {"agree": 1, "disagree": 0}, "mean_difference": 0.0, "mean_absolute_difference_as_percent_of_the_mean_size": 0.0, "mean_absolute_difference_in_changes_between_members_as_percent_of_their_mean_size": 0.0}, "PBEsol against r²SCAN+rVV10": {"on_each_member's_sign": {"agree": 2, "disagree": 0}, "on_each_pair's_order": {"agree": 1, "disagree": 0}, "mean_difference": -0.05, "mean_absolute_difference_as_percent_of_the_mean_size": 10.3, "mean_absolute_difference_in_changes_between_members_as_percent_of_their_mean_size": 0.0}, "LDA against r²SCAN+rVV10": {"on_each_member's_sign": {"agree": 2, "disagree": 0}, "on_each_pair's_order": {"agree": 1, "disagree": 0}, "mean_difference": -0.05, "mean_absolute_difference_as_percent_of_the_mean_size": 10.3, "mean_absolute_difference_in_changes_between_members_as_percent_of_their_mean_size": 0.0}}}]}